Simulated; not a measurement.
{"formula": "CuNiSe3", "space_group": "C2/m", "property": "optical response and colour of a metal", "method": {"name": "r²SCAN", "program": "dft", "known_error": "In our tests on 21 metals, its reflectance near 633 nm missed the measured one by 4 percentage points in the median, but by 19 to 28 in copper, TiN and AuAl₂, and in an earlier test by 38 in VN."}, "notes": ["The spectrum is that of independent particles, without local fields or spin–orbit coupling. The free electrons' damping isn't calculated, but taken as 0.1 eV. The transitions between bands are smeared by 0.1 eV, and their lifetimes, which would smooth peaks and dips, are left out.", "A reflectance is a flat surface's at normal incidence, and the colour is that of its mirror reflection in daylight. They and ε are means over polarisations. The film is free-standing and has that mean ε, and the sunlight is AM1.5G. The sphere is far smaller than the wavelength, and a value for a range is a mean over photon energy.", "r²SCAN puts the filled d bands of Cu too high, so any transitions from them begin too low, in a true metal by some tenths of an eV.", "The lowest plasmon is taken as the first energy at which ε₁ rises through zero with an ε₂ under 2, or under 5 if that zero is sharp. The strongest peak of energy loss can lie far higher. Over 8 eV ε₁ often grazes zero, so the plasmon can be many eV wide, and another zero could have counted. Its energy hasn't been tested against measurement."], "values": {"unscreened_plasma_energy_of_free_electrons_eV": 2.94, "least_unscreened_plasma_energy_over_polarisations_eV": 2.0, "polarisation_of_plasmon_and_onset": "in the direction in which the crystal conducts best", "lowest_plasmon_eV": 20.0, "interband_onset_eV": null, "reflectance_percent": {"450 nm": 57, "550 nm": 60, "633 nm": 61, "650 nm": 61}, "permittivity_at_633_nm": {"ε1": -6.4, "ε2": 20}, "interband_ε2": {"0.5 eV": 44, "0.75 eV": 41, "1 eV": 33, "1.25 eV": 33, "1.5 eV": 29, "2 eV": 19, "3 eV": 7.1, "5 eV": 2.7}, "plasmonic_quality_−ε1/ε2_at_633_nm": 0.32, "colour_CIELAB": {"L*": 82, "a*": 0, "b*": 2, "C*": 3}, "sunlight_absorbed_by_an_opaque_piece_percent": 40, "daylight_through_a_10_nm_film_percent": 26, "width_of_hyperbolic_range_eV": 0.0, "absorption_of_a_small_sphere_in_water_um2_per_um3": {"400 to 700 nm": 22, "700 to 1350 nm": 4.5}, "mean_interband_ε2_from_800_to_2500_nm": 35}, "structure": {"cell": {"a": 11.403, "b": 3.643, "c": 9.79, "beta": 113.37}, "sites": [["Cu", "4i", 0.1583, 0, 0.4432], ["Ni", "4i", 0.3464, 0, 0.1615], ["Se", "4i", -0.0029, 0, 0.2035], ["Se", "4i", 0.3013, 0, 0.9031], ["Se", "4i", 0.3564, 0, 0.4108]], "relaxed_in": "r²SCAN", "starting_structure": "a calculated one from the Alexandria database"}, "ground_state": {"method": "r²SCAN", "program": "dft", "energy_above_hull_meV_per_atom": 55, "magnetic_order": "none"}, "notes_on_the_results": {"notes": ["The free electrons' plasma energy is 2.94 eV (3.5 along b, 3.2 at 4° from a and 2.0 nearly perpendicular to the ab plane). The plasmon is given for light polarised in the direction in which the crystal conducts best. That polarisation's ε₁ first rises through zero at 0.73 eV, but with an ε₂ of 32 that is too damped to count as a plasmon. The lowest zero that is sharp, or has little loss, is the plasmon at 20.00 eV.", "Up to 8 eV, the mean ε₂ of the transitions between bands has a local peak of 6.3 at 6.7 eV. For light polarised in the direction in which the crystal conducts best, the ε₂ of the transitions between bands is already over 1 at 0.3 eV, the lowest energy that is looked at, so no onset is given. A clear window, in which it stays under 1 just above the plasmon, is looked for only where the plasmon lies under 5 eV.", "At 633 nm, depending on the polarisation, the reflectance runs from 58 to 62%, a contrast of 4 points.", "Between 0.5 and 5 eV, a small sphere of it in water absorbs with its most prominent peak at 4.00 eV, where its cross-section for each volume is 81 μm² per μm³ and ε is −1.7 + 2.9i for the polarisation that absorbs most. The sphere's plasmon needs ε₁ near −3.5 and a small ε₂.", "From 3.89 eV to 4.76 eV, ε₁ is negative for one polarisation and positive for another, and that is the widest of several such stretches. But to count as hyperbolic it has to be larger in size than ε₂ in both, and no such range is 0.05 eV wide. Within that stretch it comes nearest at 4.13 eV, where ε is −0.82 + 2.3i along b and 1.2 + 3.6i at 10° from c."]}, "run_times": {"this_property": ["r²SCAN single point with independent-particle optics (10 atoms, 384 k-points, 151 bands, k·p interpolation between the k-points): 62 s on 16 vCPUs (AMD EPYC)."]}}